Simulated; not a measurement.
{"formula": "Ba6BiSe2Br3", "space_group": "C2/m", "property": "Bader charges", "method": {"name": "r²SCAN+rVV10, with Bader's analysis of the density", "program": "our DFT code", "known_error": "In our tests on over 100 crystals, our DFT code's and VASP's mean charges of an element differed by 0.01 e in the median, and by about 0.3 e at most, in perchlorates, where our DFT code's match a calculation with all the electrons."}, "notes": ["A Bader charge is not an oxidation state: in a salt it's usually smaller, and in an alloy it also counts how the atoms share the space.", "Our own script averages the atoms' charges, and gives any maximum of the density on a bond between two like atoms of a non-metal or metalloid to those atoms.", "Electrons between the atoms, as in an electride, count as an atom's unless the density has a maximum there.", "The values leave out spin–orbit coupling."], "structure": {"cell": {"a": 8.263, "b": 14.295, "c": 8.122, "beta": 109.83}, "sites": [["Ba", "4i", 0.2652, 0, 0.7628], ["Ba", "8j", 0.2485, 0.3277, 0.7625], ["Bi", "2a", 0, 0, 0], ["Se", "4g", 0, 0.3333, 0], ["Br", "2d", 0, 0.5, 0.5], ["Br", "4h", 0, 0.1626, 0.5]], "relaxed_in": "r²SCAN+rVV10", "starting_structure": "a calculated one from the Alexandria database"}, "values": {"mean_charges_e": {"Ba": 1.29, "Bi": -1.85, "Se": -1.54, "Br": -0.94}, "mean_basin_volumes_Å3": {"Ba": 30.6, "Bi": 57.3, "Se": 43.0, "Br": 41.5}}, "ground_state": {"method": "r²SCAN+rVV10", "program": "our DFT code", "energy_above_hull_meV_per_atom": 19, "magnetic_order": "none"}, "run_times": {"this_property": ["Our DFT code, r²SCAN+rVV10 single point with Bader charges (12 atoms, 6×6×6 k-mesh): 31 s on 16 vCPUs (Intel Xeon)."]}}